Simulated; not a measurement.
{"material": "amorphous Be₀.₇B₀.₃O₀.₈₄N₀.₂₁ on GaN", "family": "amorphous insulators on GaN and silicon carbide", "design": {"channel": "GaN", "host": "Be", "guest": "B", "share": 0.3, "nitrogen": 0.2}, "what": "one cell of amorphous Be₀.₇B₀.₃O₀.₈₄N₀.₂₁", "formula": "Be52B22N16O61", "method": "Quenched from the melt with the learned potential PET-MAD, which also gave the vibrations, and relaxed with its cell in r²SCAN (our DFT code). The gap with vibrations is from one snapshot, so its difference from the gap at rest is noisy. A gap is at Γ. It passes over one filled level for every 20 anions, and up to as many empty ones that are spread over fewer than ten atoms. The optical permittivity is from r²SCAN in VASP.", "check_against_measurements": {"summary": "Barriers for holes were compared with 18 photoemission values from three groups, mostly of simple oxides on GaN. A change of insulator within one group's values was 0.63 eV off, against 1.03 eV for predicting no change, but among the metal oxides alone it was hardly better than predicting no change. Barriers for electrons failed the same check (1.6 eV off, no better than no change), and oxynitrides, the interface's own dipole and the other properties are unchecked.", "properties": {"barrier for holes": {"bar": "missed, with an error in a change of 0.63 eV, where 0.5 was allowed and predicting no change gives 1.03", "least_change_taken_as_resolved": "0.65 eV"}}, "failed": {"barrier for electrons": "an error in a change of 1.63 eV, against a bar of 0.50 and 1.60 for predicting no change"}}, "known_limit": "Against 12 measured cases on GaN and SiC, ten of this method's conduction edges were within about 0.8 eV, as often high as low. MgO's was about 3 eV too low, and that of an oxide of Al and Ti 1.5 eV too high. So a change in the barrier for electrons between insulators was no better than predicting none.", "caveats": ["By our own rule, a cell is partly crystallised if its cations' strongest Bragg peak is over half a perfect crystal's. Glassy ones have 0.15 to 0.4 of it, and some lie between.", "The hybrid's gaps of these glasses can miss those of real films by about 2 eV either way. Silica's is 9.9 eV against a measured 8.9 (Afanas'ev and Stesmans, 2000), and MgO's barriers on GaN are 2.3 eV for holes and 0.1 for electrons, against a measured 1.2 and 2.8 (Supardan and colleagues, 2019)."], "quench_ps": 14.7, "partly_crystallised": false, "density_g_cm3": 2.071, "optical_permittivity_zz": 2.598, "gap_ev": {"r2scan": 4.974, "hse06": 5.977, "dielectric_dependent_pbe0": 7.902, "dielectric_dependent_pbe0_with_vibrations": 7.284}, "cations": {"B": {"anions_around": 3.0, "median_bond_angstrom": 1.408}, "Be": {"anions_around": 3.404, "median_bond_angstrom": 1.611}}, "largest_force_left_ev_angstrom": 0.021, "structure_from_learned_potential": {"lattice_angstrom": [[11.499, 0.0, 0.0], [0.0, 11.499, 0.0], [0.0, 0.0, 11.499]], "sites_fractional": [["O", 0.0013, 0.2285, 0.7023], ["N", 0.4158, 0.3185, 0.2537], ["Be", 0.1581, 0.2112, 0.002], ["O", 0.6724, 0.3077, 0.581], ["B", 0.3385, 0.6824, 0.457], ["O", 0.8284, 0.4656, 0.5119], ["N", 0.304, 0.6846, 0.9399], ["N", 0.3185, 0.3749, 0.8481], ["O", 0.4481, 0.4132, 0.033], ["O", 0.7309, 0.7123, 0.7881], ["Be", 0.9114, 0.4403, 0.1692], ["Be", 0.3183, 0.4033, 0.9937], ["O", 0.5189, 0.6316, 0.6955], ["Be", 0.5639, 0.1755, 0.8934], ["O", 0.8592, 0.2024, 0.8831], ["B", 0.4328, 0.7067, 0.6634], ["Be", 0.8547, 0.6154, 0.3137], ["Be", 0.4629, 0.5135, 0.3762], ["Be", 0.2814, 0.3272, 0.328], ["N", 0.1522, 0.7828, 0.2112], ["Be", 0.4159, 0.1119, 0.7367], ["Be", 0.1769, 0.4155, 0.1306], ["Be", 0.431, 0.657, 0.9528], ["Be", 0.7895, 0.2471, 0.2574], ["O", 0.2038, 0.8929, 0.8473], ["O", 0.508, 0.1542, 0.6438], ["B", 0.1561, 0.907, 0.1843], ["Be", 0.7827, 0.946, 0.6572], ["B", 0.0983, 0.1579, 0.6683], ["B", 0.8491, 0.5772, 0.5406], ["O", 0.253, 0.5133, 0.6578], ["O", 0.7483, 0.3161, 0.3625], ["N", 0.0213, 0.6727, 0.0511], ["O", 0.0233, 0.2197, 0.9987], ["Be", 0.1457, 0.5245, 0.7348], ["Be", 0.9886, 0.9536, 0.0633], ["Be", 0.4617, 0.1342, 0.506], ["O", 0.2292, 0.5059, 0.0339], ["O", 0.4353, 0.4198, 0.6352], ["Be", 0.0199, 0.6027, 0.9265], ["Be", 0.6029, 0.251, 0.6781], ["B", 0.2616, 0.2337, 0.525], ["B", 0.8529, 0.7886, 0.4915], ["N", 0.4229, 0.1709, 0.8674], ["O", 0.1089, 0.048, 0.7], ["O", 0.5247, 0.838, 0.2896], ["Be", 0.718, 0.0154, 0.2527], ["N", 0.8089, 0.1127, 0.2442], ["Be", 0.8751, 0.6626, 0.0994], ["Be", 0.5559, 0.4974, 0.0231], ["O", 0.5902, 0.7437, 0.1341], ["Be", 0.9744, 0.2667, 0.1238], ["O", 0.5151, 0.9935, 0.5048], ["Be", 0.1359, 0.1153, 0.2484], ["Be", 0.8117, 0.542, 0.957], ["O", 0.3812, 0.127, 0.0976], ["Be", 0.2827, 0.7848, 0.8476], ["Be", 0.5313, 0.4941, 0.68], ["Be", 0.8086, 0.4358, 0.3725], ["O", 0.7329, 0.5446, 0.3176], ["O", 0.915, 0.546, 0.8711], ["N", 0.556, 0.6174, 0.9432], ["O", 0.5343, 0.4055, 0.4073], ["O", 0.3825, 0.7836, 0.7418], ["Be", 0.6101, 0.6138, 0.8115], ["O", 0.1458, 0.6238, 0.3424], ["O", 0.7753, 0.687, 0.9904], ["Be", 0.8883, 0.841, 0.2723], ["O", 0.4021, 0.7206, 0.5487], ["O", 0.5349, 0.5909, 0.2959], ["Be", 0.6271, 0.9628, 0.0309], ["Be", 0.3293, 0.2307, 0.1691], ["O", 0.3225, 0.1333, 0.4853], ["B", 0.9468, 0.1445, 0.9412], ["B", 0.9156, 0.0702, 0.2185], ["Be", 0.4306, 0.0263, 0.1643], ["Be", 0.7447, 0.413, 0.0881], ["Be", 0.3264, 0.4566, 0.5449], ["O", 0.8702, 0.7171, 0.2262], ["N", 0.9505, 0.0213, 0.9449], ["N", 0.1718, 0.2401, 0.6065], ["O", 0.5526, 0.9493, 0.7443], ["B", 0.5741, 0.8638, 0.1709], ["O", 0.211, 0.1018, 0.9467], ["Be", 0.3371, 0.4371, 0.7265], ["B", 0.7692, 0.7771, 0.9011], ["O", 0.2386, 0.194, 0.2837], ["O", 0.2404, 0.2986, 0.0729], ["O", 0.1375, 0.58, 0.8617], ["O", 0.8373, 0.378, 0.7281], ["B", 0.4863, 0.3065, 0.3547], ["B", 0.6354, 0.525, 0.2527], ["O", 0.8649, 0.6633, 0.4586], ["B", 0.3742, 0.2768, 0.8527], ["B", 0.0886, 0.7204, 0.127], ["N", 0.3325, 0.5586, 0.4257], ["N", 0.8162, 0.8125, 0.6104], ["O", 0.4135, 0.0289, 0.297], ["Be", 0.0756, 0.336, 0.6537], ["O", 0.8443, 0.6062, 0.6565], ["O", 0.8729, 0.8616, 0.4044], ["N", 0.1984, 0.4351, 0.2863], ["O", 0.932, 0.4848, 0.306], ["Be", 0.5405, 0.7136, 0.2521], ["Be", 0.7781, 0.3793, 0.6097], ["O", 0.0398, 0.3884, 0.149], ["O", 0.2974, 0.3363, 0.4711], ["Be", 0.6419, 0.3037, 0.4491], ["O", 0.7192, 0.4258, 0.9443], ["O", 0.6824, 0.9306, 0.1576], ["O", 0.6308, 0.4741, 0.7682], ["Be", 0.3408, 0.1186, 0.9739], ["B", 0.7987, 0.7176, 0.6872], ["O", 0.8749, 0.8373, 0.8871], ["N", 0.6207, 0.4543, 0.1534], ["O", 0.1227, 0.9305, 0.0697], ["Be", 0.5048, 0.9531, 0.3581], ["Be", 0.0582, 0.4419, 0.2759], ["O", 0.6352, 0.0701, 0.9394], ["Be", 0.8961, 0.2678, 0.7718], ["Be", 0.213, 0.9827, 0.7443], ["B", 0.229, 0.5339, 0.3507], ["N", 0.7847, 0.003, 0.7874], ["Be", 0.5731, 0.0266, 0.6374], ["O", 0.284, 0.766, 0.3874], ["B", 0.6735, 0.3817, 0.8397], ["B", 0.1938, 0.7291, 0.3178], ["O", 0.65, 0.9954, 0.3641], ["Be", 0.4912, 0.3876, 0.1566], ["B", 0.8712, 0.9567, 0.8677], ["Be", 0.7417, 0.1354, 0.851], ["O", 0.3405, 0.0081, 0.7117], ["O", 0.0134, 0.1475, 0.2057], ["O", 0.8403, 0.3192, 0.1493], ["O", 0.5326, 0.2112, 0.4143], ["O", 0.0394, 0.459, 0.6905], ["Be", 0.9176, 0.4878, 0.7503], ["Be", 0.6342, 0.7129, 0.0122], ["N", 0.6446, 0.2599, 0.8149], ["O", 0.1781, 0.9894, 0.2624], ["B", 0.2255, 0.5925, 0.9489], ["O", 0.8429, 0.5236, 0.0917], ["B", 0.636, 0.0035, 0.4765], ["Be", 0.3133, 0.0964, 0.3512], ["O", 0.9369, 0.9482, 0.1912], ["O", 0.6651, 0.8501, 0.935], ["Be", 0.6535, 0.9541, 0.8386], ["Be", 0.1594, 0.9753, 0.945], ["O", 0.7008, 0.0206, 0.5735], ["O", 0.4986, 0.9328, 0.0947], ["Be", 0.4265, 0.9106, 0.7317]]}, "structure_after_r2scan": {"lattice_angstrom": [[11.707, 0.061, -0.061], [0.061, 11.463, -0.103], [-0.061, -0.103, 11.394]], "sites_fractional": [["O", 0.0125, 0.2281, 0.7117], ["N", 0.4123, 0.3275, 0.2559], ["Be", 0.159, 0.2105, 0.0009], ["O", 0.6734, 0.3037, 0.5784], ["B", 0.3391, 0.6827, 0.4565], ["O", 0.8218, 0.4646, 0.51], ["N", 0.3058, 0.6782, 0.9382], ["N", 0.3111, 0.3775, 0.848], ["O", 0.4394, 0.4235, 0.0362], ["O", 0.7281, 0.7088, 0.7871], ["Be", 0.9095, 0.4385, 0.1686], ["Be", 0.3119, 0.4078, 0.9957], ["O", 0.5234, 0.6288, 0.6905], ["Be", 0.5659, 0.1767, 0.8933], ["O", 0.8617, 0.2015, 0.8812], ["B", 0.438, 0.7054, 0.6627], ["Be", 0.8494, 0.6156, 0.3136], ["Be", 0.459, 0.5119, 0.371], ["Be", 0.2776, 0.3291, 0.3296], ["N", 0.149, 0.7859, 0.215], ["Be", 0.4169, 0.1154, 0.7354], ["Be", 0.1716, 0.4164, 0.1317], ["Be", 0.432, 0.6492, 0.9475], ["Be", 0.7895, 0.2461, 0.2532], ["O", 0.2154, 0.8915, 0.8507], ["O", 0.5077, 0.1542, 0.6426], ["B", 0.155, 0.9099, 0.1891], ["Be", 0.7785, 0.9448, 0.6581], ["B", 0.1071, 0.1569, 0.6729], ["B", 0.8466, 0.5758, 0.54], ["O", 0.2511, 0.5175, 0.658], ["O", 0.7429, 0.316, 0.3574], ["N", 0.0167, 0.6756, 0.0533], ["O", 0.0256, 0.2151, 0.9985], ["Be", 0.1444, 0.5282, 0.7334], ["Be", 0.9908, 0.9508, 0.0633], ["Be", 0.4602, 0.1352, 0.5034], ["O", 0.221, 0.5086, 0.0364], ["O", 0.4313, 0.4208, 0.6382], ["Be", 0.0179, 0.6044, 0.9267], ["Be", 0.6058, 0.247, 0.6754], ["B", 0.2623, 0.2339, 0.5257], ["B", 0.8507, 0.7878, 0.4935], ["N", 0.426, 0.1784, 0.8668], ["O", 0.1187, 0.0462, 0.7018], ["O", 0.5304, 0.839, 0.2911], ["Be", 0.7206, 0.0161, 0.2511], ["N", 0.8121, 0.1112, 0.2418], ["Be", 0.8731, 0.6631, 0.1002], ["Be", 0.5501, 0.4985, 0.0237], ["O", 0.5901, 0.742, 0.1328], ["Be", 0.975, 0.2644, 0.1237], ["O", 0.5167, 0.9932, 0.5006], ["Be", 0.1352, 0.1188, 0.2517], ["Be", 0.8132, 0.5394, 0.955], ["O", 0.3872, 0.1322, 0.0975], ["Be", 0.2897, 0.7804, 0.8474], ["Be", 0.5319, 0.49, 0.677], ["Be", 0.8025, 0.4356, 0.3697], ["O", 0.7282, 0.5462, 0.3155], ["O", 0.916, 0.544, 0.8712], ["N", 0.5573, 0.6133, 0.9395], ["O", 0.5347, 0.4083, 0.4101], ["O", 0.391, 0.782, 0.7462], ["Be", 0.613, 0.6098, 0.8082], ["O", 0.1446, 0.6277, 0.3465], ["O", 0.7727, 0.6856, 0.9905], ["Be", 0.8904, 0.8411, 0.2753], ["O", 0.4028, 0.7221, 0.549], ["O", 0.5304, 0.5892, 0.2907], ["Be", 0.6274, 0.9616, 0.0299], ["Be", 0.3292, 0.2349, 0.1694], ["O", 0.3231, 0.133, 0.4846], ["B", 0.9465, 0.1412, 0.9413], ["B", 0.9182, 0.0693, 0.22], ["Be", 0.4325, 0.028, 0.1621], ["Be", 0.7445, 0.4126, 0.0843], ["Be", 0.3241, 0.4587, 0.5457], ["O", 0.8673, 0.7172, 0.2284], ["N", 0.944, 0.0188, 0.9491], ["N", 0.1752, 0.2392, 0.6089], ["O", 0.5553, 0.9483, 0.742], ["B", 0.5773, 0.8632, 0.1711], ["O", 0.2181, 0.1013, 0.9485], ["Be", 0.3339, 0.4414, 0.7278], ["B", 0.766, 0.7756, 0.9015], ["O", 0.2399, 0.1956, 0.2815], ["O", 0.2388, 0.3004, 0.0727], ["O", 0.134, 0.5853, 0.8617], ["O", 0.8431, 0.3737, 0.7228], ["B", 0.4836, 0.3104, 0.3567], ["B", 0.6324, 0.5238, 0.2494], ["O", 0.8622, 0.6618, 0.4586], ["B", 0.3735, 0.283, 0.8519], ["B", 0.0839, 0.7221, 0.1314], ["N", 0.3311, 0.5585, 0.4246], ["N", 0.8122, 0.8106, 0.6122], ["O", 0.411, 0.0271, 0.2946], ["Be", 0.0797, 0.335, 0.6572], ["O", 0.8461, 0.6046, 0.6574], ["O", 0.8723, 0.8623, 0.4086], ["N", 0.1922, 0.4356, 0.2893], ["O", 0.9269, 0.4828, 0.3066], ["Be", 0.54, 0.7133, 0.2506], ["Be", 0.7775, 0.3764, 0.6075], ["O", 0.0371, 0.3878, 0.1488], ["O", 0.2946, 0.3368, 0.4728], ["Be", 0.6399, 0.3036, 0.4458], ["O", 0.7259, 0.4236, 0.9402], ["O", 0.6839, 0.9279, 0.1572], ["O", 0.6337, 0.4695, 0.7633], ["Be", 0.3456, 0.125, 0.9725], ["B", 0.7966, 0.7154, 0.688], ["O", 0.8699, 0.8344, 0.8878], ["N", 0.6199, 0.4505, 0.1492], ["O", 0.1246, 0.9348, 0.0723], ["Be", 0.504, 0.9554, 0.3565], ["Be", 0.0538, 0.4424, 0.2778], ["O", 0.6337, 0.0704, 0.9414], ["Be", 0.9025, 0.2663, 0.7719], ["Be", 0.2217, 0.9823, 0.7483], ["B", 0.2256, 0.5355, 0.3528], ["N", 0.7823, 0.0024, 0.7895], ["Be", 0.5715, 0.0249, 0.6351], ["O", 0.2859, 0.7662, 0.3862], ["B", 0.6762, 0.3786, 0.8373], ["B", 0.1933, 0.731, 0.32], ["O", 0.6489, 0.0054, 0.3603], ["Be", 0.4876, 0.3913, 0.1564], ["B", 0.8668, 0.9545, 0.8708], ["Be", 0.7442, 0.1369, 0.8498], ["O", 0.346, 0.0079, 0.7146], ["O", 0.0134, 0.1486, 0.2101], ["O", 0.8406, 0.3168, 0.146], ["O", 0.5279, 0.2132, 0.4135], ["O", 0.0413, 0.4593, 0.689], ["Be", 0.9202, 0.4854, 0.7479], ["Be", 0.6341, 0.7081, 0.011], ["N", 0.6485, 0.2565, 0.8133], ["O", 0.1784, 0.9928, 0.2694], ["B", 0.2223, 0.5934, 0.9494], ["O", 0.8421, 0.5231, 0.0918], ["B", 0.6363, 0.0065, 0.4736], ["Be", 0.3097, 0.0924, 0.3486], ["O", 0.9415, 0.9462, 0.1943], ["O", 0.6641, 0.85, 0.9335], ["Be", 0.6539, 0.9553, 0.8386], ["Be", 0.1761, 0.9728, 0.9519], ["O", 0.6984, 0.0211, 0.5737], ["O", 0.5021, 0.9336, 0.0947], ["Be", 0.4315, 0.91, 0.7348]]}, "run_times": ["r²SCAN and HSE06 on the channel's crystal in our DFT code (4 atoms): 11 s on 16 vCPUs (Intel Xeon).", "melt, quench and vibrations of the glass with PET-MAD, 6 runs (151 atoms): 2,880 to 4,145 s each on 4 vCPUs (AMD EPYC).", "r²SCAN relaxation of the glass in our DFT code, 6 runs (151 atoms): 141 to 444 s each on 16 vCPUs (Intel Xeon).", "levels of the glass in our DFT code, once with HSE06 and twice with dielectric-dependent PBE0, 6 runs (151 atoms): 191 to 449 s each on 16 vCPUs (Intel Xeon).", "melt and quench of the insulator on the channel with PET-MAD, 10 runs (334 atoms): 776 to 3,225 s each on 16 vCPUs (AMD EPYC, Intel Xeon).", "r²SCAN relaxation of the stack in our DFT code, 10 runs (424 atoms): 281 to 1,135 s each on 16 vCPUs (Intel Xeon)."]}